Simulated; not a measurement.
{"formula": "NaBH4", "space_group": "P4_2/nmc", "property": "Bader charges", "method": {"name": "r²SCAN, with Bader's analysis of the density", "program": "our DFT code", "known_error": "In our tests on over 100 crystals, our DFT code's and VASP's mean charges of an element differed by 0.01 e in the median, and by about 0.3 e at most, in perchlorates, where our DFT code's match a calculation with all the electrons."}, "notes": ["A Bader charge is not an oxidation state: in a salt it's usually smaller, and in an alloy it also counts how the atoms share the space.", "Our own script averages the atoms' charges, and gives any maximum of the density on a bond between two like atoms of a non-metal or metalloid to those atoms.", "The remaining notes are on the crystal's structure and ground state.", "The gap in r²SCAN is typically 20 to 30% too narrow, by our tests."], "structure": {"origin_choice": 2, "cell": {"a": 4.294, "c": 5.802}, "sites": [["Na", "2a", 0.75, 0.25, 0.75], ["B", "2b", 0.75, 0.25, 0.25], ["H", "8g", 0.25, 0.5175, 0.6295]], "relaxed_in": "r²SCAN", "starting_structure": "a calculated one from the Materials Project"}, "values": {"mean_charges_e": {"Na": 0.9, "B": 1.79, "H": -0.67}, "mean_basin_volumes_Å3": {"Na": 9.3, "B": 3.8, "H": 10.1}}, "ground_state": {"method": "r²SCAN", "program": "our DFT code", "energy_above_hull_meV_per_atom": 0, "magnetic_order": "none"}, "run_times": {"this_property": ["Our DFT code, r²SCAN single point with Bader charges (12 atoms, 360 k-points): 8 s on 4 vCPUs (AMD EPYC)."]}}